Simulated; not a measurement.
{"material": "Hf(0001) on YOF(0001) (rhombohedral oxyfluoride structure)", "family": "metal films on oxides and halides", "design": {"metal": "Hf(0001)", "substrate": "YOF(0001)"}, "interface": "Hf(0001) on YOF(0001) (rhombohedral oxyfluoride structure)", "metal_structure": "hcp", "model": "A clean film on a clean face, at 0 K. It is strained to a common cell with at least six of its atoms to a layer, and never to a smaller one or a multiple of that, even where the two lattices match, so it usually meets the face at many different sites. The work of adhesion is the work to part them, or twice the metal's surface energy if that is less. The contact angle follows from it by the Young–Dupré equation.", "method": "r²SCAN+rVV10 with PAW at 450 eV, in the DFT code. The learned potential PET-MAD searched for the face's reconstruction and the film's placing, and DFT relaxed the lowest that it found, with the ceramic's lower half held and the film's outer layers rigid. There is no dipole correction. Each material's crystal and surface energy, and an insulator's band edges, were calculated once beforehand, and aren't among this design's timed runs.", "check_against_measurements": {"summary": "The work of adhesion was compared with published wetting, mostly read at second hand (Harding 1970, Ogino 1973, Li 1992, Gladkikh 2015, and others). Nearly all is of liquid drops, whose works were divided by 0.78, the median ratio of the liquids' measured tensions to the calculated surface energies. On 46 pairs, changes were 0.73 J/m² off, against 0.84 for predicting none, but changes of substrate alone were no better than predicting none, and Fe, Co and Ni on silica came out about 1 J/m² too low. So the least change is supported only for a change of metal. A single contact angle, fitted to all pairs, does better, at 0.60. Pairs that reacted in the laboratory were left out, though some are allowed here, such as Ti on MgO. The angle was not scored, and the height and the barrier are unchecked. Three pairs that were found later, on Y₂O₃ and BaTiO₃, were missed by 0.4 to 0.6 J/m², and leave those figures nearly as they are. Only 16 of the listed crystals were compared, so the rest are unchecked, as are films of Sb, Bi and compounds.", "properties": {"work of adhesion": {"bar": "missed, with an error in a change of 0.73 J/m² where at most 0.45 was allowed, and 73% of signs right where 80% were needed", "least_change_taken_as_resolved": "0.8 J/m²"}}, "failed": {"a work of adhesion's change between two substrates": "an error in a change of 0.68 J/m², against a bar of 0.45 and 0.60 for predicting no change"}}, "known_limit": "The work to part is the strained film's, while the metal's surface energy is the unstrained one. The contact angle, the cap on the work of adhesion and any interface energy therefore mix the two, and may be biased where the strain changes the film's area by over 5%, as it does in this cell. The size of that bias wasn't calculated.", "work_of_adhesion_J_per_m2": 0.8, "work_to_part_J_per_m2": 0.8, "work_to_part_before_sides_relax_J_per_m2": 1.76, "work_to_part_by_PET_MAD_J_per_m2": 0.86, "given_back_as_sides_relax_J_per_m2": {"film": 0.15, "ceramic": 0.82}, "contact_angle_degrees": 129, "metal_surface_energy_J_per_m2": 2.17, "ceramic_surface_energy_mean_of_both_faces_J_per_m2": 0.68, "first_layer_above_highest_ceramic_atom_angstrom": 1.21, "first_layer_to_nearest_ceramic_atom": {"Hf–F": {"least_angstrom": 2.17, "mean_angstrom": 2.46, "film_atoms": 9, "film_atoms_near_the_least": 7, "near_means_within_angstrom": 0.35}, "Hf–Y": {"least_angstrom": 3.56, "mean_angstrom": 3.73, "film_atoms": 9, "film_atoms_near_the_least": 8, "near_means_within_angstrom": 0.35}, "Hf–O": {"least_angstrom": 3.96, "mean_angstrom": 4.21, "film_atoms": 9, "film_atoms_near_the_least": 6, "near_means_within_angstrom": 0.35}}, "in_the_top_angstrom_of_a_cell_of_the_bare_face": "1 F", "area_angstrom2": 86.9, "film_principal_strains": [0.0481, 0.0481], "angle_as_laid_between_film_shortest_in_plane_bond_and_face_shortest_repeat_degrees": 19.1, "k_mesh": [3, 3, 1], "electron_barrier_with_HSE06_edges_eV": 1.77, "ceramic_HSE06_gap_on_its_mesh_eV": 6.66, "barrier_range_over_the_middle_atoms_eV": 0.31, "barrier_definition": "The bulk's HSE06 conduction edge, lined up on the electrostatic potential at the slab's middle atoms, less the slab's r²SCAN+rVV10 Fermi level. The range is the span of those atoms' line-ups. That span is between single sites of a thin, relaxed slab, and isn't the mean's error. In 173 test designs the innermost atoms alone moved the mean by at most about 0.25 eV.", "bulk_HSE06_and_r2SCAN_edges_seconds_on_16_CPUs": 13, "crystals": ["YOF is indexed in R-3m, with a = 3.786 Å, c = 18.834 Å, as DFT relaxed it. It started from the Crystallography Open Database's entry 2106385, which PET-MAD relaxed first."], "structure_relaxed_by_PET_MAD": {"cell_angstrom": [[-1.893, 9.836, 0.0], [-7.572, -6.558, 0.0], [0.0, 0.0, 32.111]], "elements": ["F", "F", "F", "F", "F", "F", "F", "Y", "Y", "Y", "Y", "Y", "Y", "Y", "O", "O", "O", "O", "O", "O", "O", "O", "O", "O", "O", "O", "O", "O", "Y", "Y", "Y", "Y", "Y", "Y", "Y", "F", "F", "F", "F", "F", "F", "F", "F", "F", "F", "F", "F", "F", "F", "Y", "Y", "Y", "Y", "Y", "Y", "Y", "O", "O", "O", "O", "O", "O", "O", "O", "O", "O", "O", "O", "O", "O", "Y", "Y", "Y", "Y", "Y", "Y", "Y", "F", "F", "F", "F", "F", "F", "F", "Hf", "Hf", "Hf", "Hf", "Hf", "Hf", "Hf", "Hf", "Hf", "Hf", "Hf", "Hf", "Hf", "Hf", "Hf", "Hf", "Hf", "Hf", "Hf", "Hf", "Hf", "Hf", "Hf", "Hf", "Hf", "Hf", "Hf", "Hf", "Hf", "Hf", "Hf", "Hf", "Hf", "Hf", "Hf", "Hf"], "positions_angstrom": [[-7.573, -0.001, 5.5], [-5.68, 3.278, 5.5], [-3.787, 6.556, 5.5], [-5.68, -3.28, 5.5], [-3.787, -0.001, 5.5], [-1.894, 3.278, 5.5], [-1.894, 9.835, 5.5], [-5.68, 1.092, 6.562], [-3.786, 4.37, 6.562], [-1.894, 7.649, 6.562], [-3.786, -2.187, 6.562], [-1.894, 1.092, 6.562], [-7.572, -2.187, 6.562], [-7.572, 4.37, 6.562], [-3.787, 2.185, 7.126], [-1.894, 5.464, 7.126], [-7.573, 2.185, 7.126], [-1.894, -1.094, 7.126], [-7.573, -4.373, 7.126], [-5.68, -1.094, 7.126], [-5.68, 5.464, 7.126], [-5.679, 1.092, 8.813], [-3.786, 4.371, 8.813], [-1.893, 7.65, 8.813], [-3.786, -2.187, 8.813], [-1.893, 1.092, 8.813], [-7.572, -2.187, 8.813], [-7.572, 4.371, 8.813], [-3.786, 2.185, 9.375], [-1.893, 5.464, 9.375], [-7.572, 2.185, 9.375], [-1.893, -1.094, 9.375], [-7.572, -4.372, 9.375], [-5.679, -1.094, 9.375], [-5.679, 5.464, 9.375], [-7.572, 0.0, 10.426], [-5.679, 3.279, 10.426], [-3.786, 6.558, 10.426], [-5.679, -3.279, 10.426], [-3.786, 0.0, 10.426], [-1.893, 3.279, 10.426], [0.0, 0.0, 10.426], [-3.804, 2.194, 11.86], [-1.898, 5.46, 11.845], [-7.566, 2.168, 11.853], [-1.903, -1.083, 11.85], [-7.56, -4.361, 11.852], [-5.657, -1.104, 11.848], [-5.664, 5.472, 11.845], [-7.584, -0.026, 12.821], [-5.66, 3.25, 12.824], [-3.801, 6.555, 12.816], [-5.656, -3.274, 12.821], [-3.786, -0.001, 12.835], [-1.886, 3.319, 12.825], [-1.896, 9.852, 12.772], [-5.703, 1.037, 13.457], [-3.793, 4.4, 13.462], [-1.918, 7.635, 13.406], [-3.757, -2.181, 13.481], [-1.914, 1.142, 13.4], [-7.545, -2.187, 13.436], [-7.533, 4.358, 13.391], [-7.658, -0.031, 15.231], [-5.648, 3.179, 15.181], [-3.774, 6.572, 15.351], [-5.641, -3.319, 15.166], [-3.75, 0.035, 15.217], [-1.866, 3.357, 15.196], [-1.914, 9.878, 15.034], [-5.734, 1.013, 15.687], [-3.826, 4.344, 15.723], [-1.912, 7.747, 15.6], [-3.81, -2.166, 15.739], [-1.872, 1.162, 15.6], [-7.494, -2.231, 15.717], [-7.568, 4.33, 15.59], [-3.406, 2.326, 17.135], [-1.532, 7.032, 17.892], [-7.783, 2.308, 16.79], [-1.594, -0.643, 17.062], [-7.487, -4.544, 16.889], [-5.66, -1.12, 16.73], [-5.796, 5.173, 16.872], [-14.194, 1.178, 19.277], [-9.031, 5.686, 19.05], [-13.334, -1.958, 19.016], [-11.725, 2.979, 19.112], [-7.981, 2.172, 19.047], [-14.605, 4.441, 19.359], [-10.861, -0.076, 19.183], [-9.686, 8.731, 19.222], [-12.184, 6.71, 19.049], [-8.422, 7.311, 21.591], [-10.974, 5.094, 21.384], [-7.69, 4.092, 21.449], [-13.4, 2.931, 21.616], [-10.142, 1.867, 21.442], [-9.009, 10.578, 21.554], [-12.772, -0.265, 21.565], [-11.518, 8.376, 21.56], [-14.046, 6.368, 21.515], [-14.038, 1.147, 24.097], [-8.99, 5.519, 24.097], [-13.407, -2.132, 24.097], [-11.514, 3.333, 24.097], [-8.359, 2.24, 24.097], [-14.669, 4.426, 24.097], [-10.883, 0.054, 24.097], [-9.621, 8.798, 24.097], [-12.145, 6.612, 24.097], [-8.359, 7.34, 26.611], [-10.883, 5.154, 26.611], [-7.728, 4.061, 26.611], [-13.407, 2.968, 26.611], [-10.252, 1.876, 26.611], [-8.99, 10.619, 26.611], [-12.776, -0.31, 26.611], [-11.514, 8.433, 26.611], [-14.038, 6.247, 26.611]]}, "structure_relaxed_by_DFT": {"cell_angstrom": [[-1.893, 9.836, 0.0], [-7.572, -6.558, 0.0], [0.0, 0.0, 32.111]], "elements": ["F", "F", "F", "F", "F", "F", "F", "Y", "Y", "Y", "Y", "Y", "Y", "Y", "O", "O", "O", "O", "O", "O", "O", "O", "O", "O", "O", "O", "O", "O", "Y", "Y", "Y", "Y", "Y", "Y", "Y", "F", "F", "F", "F", "F", "F", "F", "F", "F", "F", "F", "F", "F", "F", "Y", "Y", "Y", "Y", "Y", "Y", "Y", "O", "O", "O", "O", "O", "O", "O", "O", "O", "O", "O", "O", "O", "O", "Y", "Y", "Y", "Y", "Y", "Y", "Y", "F", "F", "F", "F", "F", "F", "F", "Hf", "Hf", "Hf", "Hf", "Hf", "Hf", "Hf", "Hf", "Hf", "Hf", "Hf", "Hf", "Hf", "Hf", "Hf", "Hf", "Hf", "Hf", "Hf", "Hf", "Hf", "Hf", "Hf", "Hf", "Hf", "Hf", "Hf", "Hf", "Hf", "Hf", "Hf", "Hf", "Hf", "Hf", "Hf", "Hf"], "positions_angstrom": [[-7.573, -0.001, 5.5], [-5.68, 3.278, 5.5], [-3.787, 6.556, 5.5], [-5.68, -3.28, 5.5], [-3.787, -0.001, 5.5], [-1.894, 3.278, 5.5], [-1.894, 9.835, 5.5], [-5.68, 1.092, 6.562], [-3.786, 4.37, 6.562], [-1.894, 7.649, 6.562], [-3.786, -2.187, 6.562], [-1.894, 1.092, 6.562], [-7.572, -2.187, 6.562], [-7.572, 4.37, 6.562], [-3.787, 2.185, 7.126], [-1.894, 5.464, 7.126], [-7.573, 2.185, 7.126], [-1.894, -1.094, 7.126], [-7.573, -4.373, 7.126], [-5.68, -1.094, 7.126], [-5.68, 5.464, 7.126], [-5.679, 1.092, 8.813], [-3.786, 4.371, 8.813], [-1.893, 7.65, 8.813], [-3.786, -2.187, 8.813], [-1.893, 1.092, 8.813], [-7.572, -2.187, 8.813], [-7.572, 4.371, 8.813], [-3.786, 2.185, 9.375], [-1.893, 5.464, 9.375], [-7.572, 2.185, 9.375], [-1.893, -1.094, 9.375], [-7.572, -4.372, 9.375], [-5.679, -1.094, 9.375], [-5.679, 5.464, 9.375], [-7.572, 0.0, 10.426], [-5.679, 3.279, 10.426], [-3.786, 6.558, 10.426], [-5.679, -3.279, 10.426], [-3.786, 0.0, 10.426], [-1.893, 3.279, 10.426], [0.0, 0.0, 10.426], [-3.813, 2.182, 11.804], [-1.906, 5.456, 11.795], [-7.559, 2.152, 11.792], [-1.914, -1.094, 11.796], [-7.563, -4.371, 11.788], [-5.659, -1.11, 11.789], [-5.665, 5.468, 11.786], [-7.584, -0.026, 12.847], [-5.662, 3.213, 12.849], [-3.807, 6.55, 12.843], [-5.656, -3.297, 12.812], [-3.79, -0.019, 12.87], [-1.897, 3.313, 12.822], [-1.9, 9.843, 12.766], [-5.699, 1.007, 13.448], [-3.812, 4.386, 13.422], [-1.916, 7.643, 13.362], [-3.777, -2.198, 13.445], [-1.915, 1.137, 13.357], [-7.546, -2.193, 13.382], [-7.527, 4.328, 13.35], [-7.693, -0.024, 15.181], [-5.645, 3.141, 15.134], [-3.76, 6.573, 15.234], [-5.676, -3.372, 15.064], [-3.707, 0.01, 15.181], [-1.88, 3.344, 15.096], [-1.922, 9.874, 14.954], [-5.721, 0.984, 15.762], [-3.821, 4.334, 15.714], [-1.929, 7.743, 15.601], [-3.845, -2.251, 15.754], [-1.865, 1.162, 15.598], [-7.518, -2.256, 15.681], [-7.57, 4.321, 15.595], [-3.382, 2.361, 17.065], [-1.545, 7.089, 17.865], [-7.855, 2.332, 16.723], [-1.359, -0.534, 17.098], [-7.536, -4.529, 16.772], [-5.688, -1.18, 16.439], [-5.726, 5.243, 16.645], [-14.171, 1.234, 19.221], [-8.984, 5.737, 18.978], [-13.424, -1.808, 18.899], [-11.709, 3.014, 19.061], [-7.928, 2.26, 18.939], [-14.572, 4.474, 19.282], [-10.888, -0.007, 19.165], [-9.666, 8.85, 19.128], [-12.166, 6.777, 18.992], [-8.446, 7.373, 21.483], [-10.978, 5.132, 21.267], [-7.715, 4.144, 21.355], [-13.401, 2.963, 21.518], [-10.125, 1.932, 21.346], [-9.038, 10.617, 21.465], [-12.819, -0.244, 21.456], [-11.486, 8.425, 21.459], [-14.08, 6.45, 21.366], [-14.051, 1.18, 23.93], [-9.003, 5.552, 23.93], [-13.42, -2.098, 23.93], [-11.527, 3.366, 23.93], [-8.372, 2.273, 23.93], [-14.682, 4.459, 23.93], [-10.896, 0.088, 23.93], [-9.634, 8.831, 23.93], [-12.158, 6.645, 23.93], [-8.372, 7.374, 26.444], [-10.896, 5.188, 26.444], [-7.741, 4.095, 26.444], [-13.42, 3.002, 26.444], [-10.265, 1.909, 26.444], [-9.003, 10.652, 26.444], [-12.789, -0.277, 26.444], [-11.527, 8.467, 26.444], [-14.051, 6.281, 26.444]]}, "notes_on_the_results": {"warnings": ["The ceramic's top, from which the height is taken, is at its highest F, and 1.15 Å above the bare face's. Of the atoms in its outer 1 Å, 3 of 7 F have risen by 0.36 to 1.15 Å, 2 of 2 Y have risen by 0.10 to 0.11 Å and 1 of 7 F has sunk by 0.28 Å. The rest have kept their heights within 0.1 Å."]}, "run_times": ["search of a film's placings with PET-MAD (120 atoms): 107 s on 16 vCPUs (Intel Xeon).", "r²SCAN+rVV10 relaxation of a slab, 6 runs (36 to 120 atoms): 39 to 796 s each on 16 vCPUs (AMD EPYC).", "r²SCAN+rVV10 levels of a slab (120 atoms): 106 s on 16 vCPUs (AMD EPYC)."]}